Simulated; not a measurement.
{"formula": "Zr6PtBi", "space_group": "Pm-3", "property": "electric field gradients and quadrupole couplings", "method": {"name": "r²SCAN", "program": "dft", "known_error": "In our tests on 74 crystals, 83 quadrupole couplings of various elements lay typically 10% from the measured ones, and within 25% four times in five, though small ones can be far off."}, "notes": ["The gradients are for atoms at rest. Vzz is the tensor's principal value of largest size. A coupling is the size of eQVzz/h, for the isotope's tabulated quadrupole moment Q (Stone, IAEA, INDC(NDS)-0833, 2021).", "Spin–orbit coupling is left out, which can move the gradients at and beside Pt and Bi. In our tests it moved some heavy elements' by next to nothing, and Bi's in Bi₂Se₃ by over half."], "values": {"sites": {"Zr": {"Vzz_1e21_V_per_m2": -10.2, "asymmetry": 0.8, "Vzz_axis": "along ⟨100⟩", "isotope": "91Zr", "quadrupole_coupling_size_MHz": 43.3, "highest_NQR_line_MHz": 11.9}, "Pt": {"Vzz_1e21_V_per_m2": 0.0}, "Bi": {"Vzz_1e21_V_per_m2": 0.0}}}, "structure": {"cell": {"a": 5.558}, "sites": [["Zr", "6f", 0.239, 0, 0.5], ["Pt", "1a", 0, 0, 0], ["Bi", "1b", 0.5, 0.5, 0.5]], "relaxed_in": "r²SCAN", "starting_structure": "a calculated one from the Alexandria database"}, "ground_state": {"method": "r²SCAN", "program": "dft", "energy_above_hull_meV_per_atom": 54, "magnetic_order": "none"}, "run_times": {"this_property": ["r²SCAN single point with electric field gradients (8 atoms, 2,662 k-points): 17 s on 16 vCPUs (Intel Xeon).", "r²SCAN single point with electric field gradients (8 atoms, 1,024 k-points): 24 s on 4 vCPUs (Intel Xeon).", "Together these used 6.1 vCPU-minutes."]}}